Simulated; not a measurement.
{"formula": "Cu2NiF5", "space_group": "Cmcm", "property": "Bader charges", "method": {"name": "r²SCAN+U (U = 3 eV on Cu and 2.4 eV on Ni), with Bader's analysis of the density", "program": "our DFT code", "known_error": "In our tests on over 100 crystals, our DFT code's and VASP's mean charges of an element differed by 0.01 e in the median, and by about 0.3 e at most, in perchlorates, where our DFT code's match a calculation with all the electrons."}, "notes": ["A Bader charge is not an oxidation state: in a salt it's usually smaller, and in an alloy it also counts how the atoms share the space.", "Our own script averages the atoms' charges, and gives any maximum of the density on a bond between two like atoms of a non-metal or metalloid to those atoms.", "Electrons between the atoms, as in an electride, count as an atom's unless the density has a maximum there.", "The remaining notes are on the crystal's structure and ground state.", "r²SCAN+U can choose the wrong magnetic order, or give one to a crystal that really has none."], "caution": "The crystal's structure or ground state is in some doubt; see the notes after the results.", "values": {"mean_charges_e": {"Cu": 1.13, "Ni": 1.49, "F": -0.75}, "mean_basin_volumes_Å3": {"Cu": 11.3, "Ni": 8.9, "F": 13.9}}, "structure": {"cell": {"a": 3.996, "b": 10.244, "c": 10.014}, "sites": [["Cu", "8f", 0, 0.1356, 0.0771], ["Ni", "4c", 0, 0.7955, 0.25], ["F", "4c", 0, 0.2526, 0.25], ["F", "8f", 0, 0.0721, 0.6114], ["F", "8f", 0, 0.3369, 0.5967]], "relaxed_in": "r²SCAN+U (U = 3 eV on Cu and 2.4 eV on Ni)", "starting_structure": "a calculated one from the Alexandria database"}, "ground_state": {"method": "r²SCAN+U", "program": "our DFT code", "energy_above_hull_meV_per_atom": 130, "magnetic_order": "ferromagnetic", "kind_of_order_is_decided_in_this_method": false}, "notes_on_the_results": {"notes": ["The remaining notes are on the crystal's structure and ground state.", "The lowest calculated mixture of competing phases rests on the fitted energy of Cu, with which that metal's compounds are usually off by 0.1 eV for each of its atoms, and seldom by over 0.3. Alloys and other metal-rich compounds of Cu are left out in r²SCAN+U, and one of them might lower the mixture.", "The magnetic order is undecided, since the lowest states are too close to rank with confidence.", "The crystal comes out as a metal with its U, which suits insulators: a U favours moments, and an order of charges or orbitals that would open a gap can be missed."]}, "run_times": {"this_property": ["Our DFT code, r²SCAN+U single point with Bader charges (16 atoms, 450 k-points, spin-polarised): 52 s on 16 vCPUs (AMD EPYC)."]}}